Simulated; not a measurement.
{"formula": "LiTaO2", "space_group": "P6_3/mmc", "property": "electric field gradients and quadrupole couplings", "method": {"name": "r²SCAN", "program": "dft", "known_error": "In our tests on 74 crystals, 83 quadrupole couplings of various elements lay typically 10% from the measured ones, and within 25% four times in five, though small ones can be far off."}, "notes": ["The gradients are for atoms at rest. Vzz is the tensor's principal value of largest size. A coupling is the size of eQVzz/h, for the isotope's tabulated quadrupole moment Q (Stone, IAEA, INDC(NDS)-0833, 2021).", "Spin–orbit coupling is left out, which can move the gradients at and beside Ta. In our tests it moved some heavy elements' by next to nothing, and Bi's in Bi₂Se₃ by over half.", "The remaining notes are on the crystal's structure and ground state.", "The gap in r²SCAN is typically 20 to 30% too narrow, by our tests.", "With spin–orbit coupling a gap in r²SCAN is usually too narrow, so it needn't be nearer the real one than the gap without."], "values": {"sites": {"Li": {"Vzz_1e21_V_per_m2": 0.032, "asymmetry": 0.0, "Vzz_axis": "along c", "isotope": "7Li", "quadrupole_coupling_size_MHz": 0.031, "highest_NQR_line_MHz": 0.016}, "Ta": {"Vzz_1e21_V_per_m2": 14.8, "asymmetry": 0.0, "isotope": "181Ta", "quadrupole_coupling_size_MHz": 1133, "highest_NQR_line_MHz": 243}, "O": {"Vzz_1e21_V_per_m2": -1.39, "asymmetry": 0.0, "isotope": "17O", "quadrupole_coupling_size_MHz": 0.859, "highest_NQR_line_MHz": 0.258}}}, "structure": {"cell": {"a": 2.891, "c": 10.481}, "sites": [["Li", "2a", 0, 0, 0], ["Ta", "2c", "1/3", "2/3", 0.25], ["O", "4f", "1/3", "2/3", 0.6227]], "relaxed_in": "r²SCAN", "starting_structure": "a calculated one from the Alexandria database"}, "ground_state": {"method": "r²SCAN", "program": "dft", "energy_above_hull_meV_per_atom": 0, "magnetic_order": "none"}, "run_times": {"this_property": ["r²SCAN single point with electric field gradients (8 atoms, 676 k-points): 8 s on 4 vCPUs (Intel Xeon)."]}}